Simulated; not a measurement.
{"formula": "CsLaCuCl5", "space_group": "C2/c", "property": "electric field gradients and quadrupole couplings", "method": {"name": "r²SCAN+rVV10", "program": "dft", "known_error": "In our tests on 74 crystals, 83 quadrupole couplings of various elements lay typically 10% from the measured ones, and within 25% four times in five, though small ones can be far off."}, "notes": ["The gradients are for atoms at rest. Vzz is the tensor's principal value of largest size. A coupling is the size of eQVzz/h, for the isotope's tabulated quadrupole moment Q (Stone, IAEA, INDC(NDS)-0833, 2021). A site's number counts its element's sites in the structure's order.", "The remaining notes are on the crystal's structure and ground state.", "r²SCAN binds monovalent Cu in halides too weakly against divalent Cu and the metal, by 0.3 to 0.5 eV for each Cu atom in our tests against measurement. So it makes the real CuCl, CuBr and CuI unstable, and halides with less Cu too stable.", "r²SCAN+rVV10 puts Cu's and Ag's filled d levels too high, so such a compound's gap is typically 1 to 2 eV too narrow, and can close."], "structure": {"cell": {"a": 8.931, "b": 12.105, "c": 10.185, "beta": 110.52}, "sites": [["Cs", "4e", 0, 0.3608, 0.25], ["La", "4a", 0, 0, 0], ["Cu", "4e", 0, 0.6878, 0.25], ["Cl", "4e", 0, 0.0879, 0.25], ["Cl", "8f", 0.1081, 0.2071, 0.6146], ["Cl", "8f", 0.1897, 0.4145, 0.9269]], "relaxed_in": "r²SCAN+rVV10", "starting_structure": "a calculated one from the Alexandria database"}, "values": {"sites": {"Cs": {"Vzz_1e21_V_per_m2": 8.65, "asymmetry": 0.07, "isotope": "133Cs", "quadrupole_coupling_size_MHz": 0.717, "highest_NQR_line_MHz": 0.154}, "La": {"Vzz_1e21_V_per_m2": -5.55, "asymmetry": 0.5, "isotope": "139La", "quadrupole_coupling_size_MHz": 27.6, "highest_NQR_line_MHz": 5.77}, "Cu": {"Vzz_1e21_V_per_m2": -1.18, "asymmetry": 0.0, "Vzz_axis": "at 47° to its shortest bond (to Cl)", "isotope": "63Cu", "quadrupole_coupling_size_MHz": 6.28, "highest_NQR_line_MHz": 3.14}, "Cl1": {"Vzz_1e21_V_per_m2": 3.07, "asymmetry": 0.53, "isotope": "35Cl", "quadrupole_coupling_size_MHz": 6.06, "highest_NQR_line_MHz": 3.17}, "Cl2": {"Vzz_1e21_V_per_m2": 6.51, "asymmetry": 0.3, "isotope": "35Cl", "quadrupole_coupling_size_MHz": 12.9, "highest_NQR_line_MHz": 6.52}, "Cl3": {"Vzz_1e21_V_per_m2": 7.43, "asymmetry": 0.22, "isotope": "35Cl", "quadrupole_coupling_size_MHz": 14.7, "highest_NQR_line_MHz": 7.4}}}, "ground_state": {"method": "r²SCAN+rVV10", "program": "dft", "energy_above_hull_meV_per_atom": 107, "magnetic_order": "none"}, "notes_on_the_results": {"notes": ["By Löwdin's projections, Cu's d orbitals hold 9.88 electrons, and dxy + dx²−y² − (dxz + dyz)/2 − dz² is +0.01, with z along the axis of Vzz. These counts move charge from anions to cations, so they compare only between sites with like neighbours, and to about 0.03 electron. A positive imbalance makes Vzz more positive, but uneven p orbitals, which aren't counted, often outweigh it."]}, "run_times": {"this_property": ["r²SCAN+rVV10 single point with electric field gradients (16 atoms, 84 k-points): 24 s on 16 vCPUs (Intel Xeon).", "r²SCAN+rVV10 single point (16 atoms, 84 k-points): 14 s on 16 vCPUs (AMD EPYC).", "Together these used 10 vCPU-minutes."]}}